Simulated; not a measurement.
{"formula": "C12H10BrN3O2S", "space_group": "P-1", "property": "relaxed structure and formation energy", "method": {"name": "r²SCAN+rVV10", "program": "dft", "known_error": "On molecular and organic crystals with hydrogen in our tests, none with a Hubbard U, it put 14 formation energies 0.1 eV per atom below their measured enthalpies, and made volumes 5% too small, on average. Its competing phases and elements may have used any of our builds. Put on one zero, their energies agreed within 0.13 meV per atom in nine of ten, but about one magnetic run in fifty ended in another state."}, "notes": ["The hull is built from a list of measured and predicted phases of these elements, in the same method. Most of those were relaxed by a learned potential and then loosely by DFT, which in a few left the potential's cell as it was.", "The formation energy leaves out zero-point energy, which matters with so much hydrogen, and in our tests those of compounds rich in N–H bonds lay 0.06 to 0.19 eV per atom below their measured enthalpies.", "The cohesive energy is relative to free atoms, and not to free molecules.", "An organic compound can lie far above the hull and still keep, since its bonds change only over high barriers.", "The groups are judged by their atoms' distances, and leave out bonds to metals.", "A label such as C1 counts that element's sites, in the structure's order.", "The formation energy is relative to graphite, H₂ molecules, O₂ molecules, N₂ molecules, orthorhombic S₈ and solid Br₂.", "Our list of phases has no other structure of this formula, so none was compared."], "caution": "Some of these results are doubtful; see the notes after them.", "values": {"formation_energy_eV_per_atom": -0.119, "energy_above_hull_meV_per_atom": 283, "cohesive_energy_eV_per_atom": 4.96, "band_gap_eV": 1.98, "gap_is_direct": false, "least_direct_gap_eV": 2.08, "density_g_per_cm3": 1.79, "volume_Å3_per_atom": 10.91, "magnetic_order": "none", "covalent_groups_of_non_metals_per_formula_unit": {"C12H10BrN3O2S": 1}, "dimensions_of_bonding": 0, "is_polar": false, "nearest_neighbours_Å": {"H–N": 1.01, "C–H": 1.08, "C–O": 1.21, "C–N": 1.29, "C–C": 1.37, "C–S": 1.69, "C–Br": 1.9}, "neighbours": {"C1": "1 N at 1.29 Å and 2 C at 1.47 and 1.49 Å", "C2": "3 H at 1.09 Å and 1 C at 1.49 Å", "C3 and C10": "3 C at 1.37 to 1.47 Å", "C4": "2 O at 1.21 and 1.38 Å and 1 C at 1.46 Å", "C5, C6, C9 and C11": "1 H at 1.08 Å and 2 C at 1.37 to 1.42 Å (C–C–C 119 to 122°)", "C7": "2 C at 1.38 and 1.40 Å (122° apart) and 1 Br at 1.90 Å", "C8": "2 N at 1.33 and 1.35 Å (117° apart) and 1 S at 1.69 Å", "C12": "1 O at 1.36 Å and 2 C at 1.39 and 1.40 Å", "H1, H2, H3, H5, H6, H7 and H10": "1 C at 1.08 to 1.09 Å", "H4": "1 N at 1.01 Å, facing 1 Br at 2.95 Å (N–H···Br 134°), with 1 N to the side at 2.20 Å (N–H···N 102°)", "H8 and H9": "1 N at 1.02 to 1.03 Å, facing 1 S at 2.29 to 2.44 Å (N–H···S 171 to 173°)", "O1": "1 C at 1.21 Å", "O2": "2 C at 1.36 and 1.38 Å (123° apart)", "N1": "1 C at 1.29 Å and 1 N at 1.36 Å (C–N–N 119°)", "N2": "1 H at 1.03 Å, 1 C at 1.35 Å and 1 N at 1.36 Å (C–N–N 118°)", "N3": "2 H at 1.01 and 1.02 Å (121° apart) and 1 C at 1.33 Å", "S": "1 C at 1.69 Å", "Br": "1 C at 1.90 Å"}, "lowest_mixture_of_other_formulas": [{"formula": "C", "share_of_atoms": 0.399}, {"formula": "NH4Br", "space_group": "P-43m", "share_of_atoms": 0.207, "formation_energy_eV_per_atom": -0.6, "structure_is_from": "the Materials Project"}, {"formula": "NH4CH2O2N", "space_group": "Ibam", "share_of_atoms": 0.163, "formation_energy_eV_per_atom": -0.731, "structure_is_from": "the Materials Project"}, {"formula": "(NH4)2SO4", "space_group": "Pna2_1", "share_of_atoms": 0.148, "formation_energy_eV_per_atom": -0.92, "structure_is_from": "the Materials Project"}, {"formula": "(NH4)2S5", "space_group": "P2_1/c", "share_of_atoms": 0.074, "formation_energy_eV_per_atom": -0.3, "structure_is_from": "the Materials Project"}, {"formula": "N2", "space_group": "P4_2/mnm", "share_of_atoms": 0.01, "formation_energy_eV_per_atom": -0.047, "structure_is_from": "the Materials Project"}], "energy_above_that_mixture_meV_per_atom": 283}, "structure": {"cell": {"a": 6.643, "b": 8.12, "c": 12.432, "alpha": 106.85, "beta": 95.65, "gamma": 95.82}, "sites": [["C", "2i", 0.0064, 0.0511, 0.1825], ["C", "2i", 0.065, 0.8722, 0.1549], ["C", "2i", 0.1567, 0.8987, 0.7477], ["C", "2i", 0.2178, 0.0006, 0.6742], ["C", "2i", 0.2466, 0.3426, 0.4304], ["C", "2i", 0.2499, 0.7564, 0.7479], ["C", "2i", 0.3168, 0.4556, 0.3722], ["C", "2i", 0.3235, 0.2642, 0.041], ["C", "2i", 0.3444, 0.1999, 0.4306], ["C", "2i", 0.4147, 0.713, 0.6855], ["C", "2i", 0.4854, 0.432, 0.316], ["C", "2i", 0.4878, 0.8265, 0.6274], ["H", "2i", 0.0541, 0.2195, 0.8324], ["H", "2i", 0.0942, 0.8283, 0.0669], ["H", "2i", 0.1159, 0.3654, 0.4755], ["H", "2i", 0.1478, 0.4318, 0.1258], ["H", "2i", 0.204, 0.8699, 0.2094], ["H", "2i", 0.2011, 0.6772, 0.7998], ["H", "2i", 0.2933, 0.1122, 0.4764], ["H", "2i", 0.3022, 0.0231, 0.0611], ["H", "2i", 0.3234, 0.5184, 0.0518], ["H", "2i", 0.4592, 0.4783, 0.7277], ["O", "2i", 0.1309, 0.1119, 0.6502], ["O", "2i", 0.3927, 0.9659, 0.625], ["N", "2i", 0.0886, 0.1711, 0.1451], ["N", "2i", 0.2376, 0.1358, 0.0782], ["N", "2i", 0.2495, 0.4146, 0.0694], ["S", "2i", 0.4875, 0.7741, 0.0411], ["Br", "2i", 0.1676, 0.6407, 0.3656]], "relaxed_in": "r²SCAN+rVV10", "before_relaxation": {"source": "a measured one from the Crystallography Open Database", "space_group": "P-1", "cell": {"a": 6.38, "b": 8.126, "c": 13.376, "alpha": 106.7, "beta": 95.09, "gamma": 98.92}, "sites": [["C", "2i", 0.0006, 0.038, 0.1844], ["C", "2i", 0.0508, 0.8569, 0.1565], ["C", "2i", 0.1641, 0.9111, 0.747], ["C", "2i", 0.2259, 0.0098, 0.6746], ["C", "2i", 0.2452, 0.3405, 0.4328], ["C", "2i", 0.2554, 0.7709, 0.7481], ["C", "2i", 0.3158, 0.4484, 0.3731], ["C", "2i", 0.3319, 0.2614, 0.0512], ["C", "2i", 0.3436, 0.2004, 0.4347], ["C", "2i", 0.4178, 0.7228, 0.6842], ["C", "2i", 0.4847, 0.4213, 0.3163], ["C", "2i", 0.4894, 0.8294, 0.6243], ["H", "2i", 0.0641, 0.2218, 0.8302], ["H", "2i", 0.0674, 0.8186, 0.0833], ["H", "2i", 0.1325, 0.3625, 0.4712], ["H", "2i", 0.164, 0.406, 0.117], ["H", "2i", 0.1814, 0.8583, 0.1987], ["H", "2i", 0.2113, 0.7048, 0.7915], ["H", "2i", 0.2989, 0.128, 0.4745], ["H", "2i", 0.308, 0.062, 0.08], ["H", "2i", 0.317, 0.495, 0.0654], ["H", "2i", 0.467, 0.5031, 0.721], ["O", "2i", 0.1415, 0.1228, 0.6556], ["O", "2i", 0.3954, 0.9692, 0.6214], ["N", "2i", 0.0889, 0.1609, 0.15], ["N", "2i", 0.2411, 0.1282, 0.0842], ["N", "2i", 0.261, 0.411, 0.0808], ["S", "2i", 0.4726, 0.7673, 0.0267], ["Br", "2i", 0.1681, 0.6306, 0.3651]]}}, "measured": ["Measured at 100 K: a = 6.380 Å, b = 8.126 Å, c = 13.376 Å, α = 106.70°, β = 95.09° and γ = 98.92° (Arshad et al., Acta Crystallographica E, 2010; COD 2226156). The relaxed volume is 2.6% smaller. In the measured cell, the relaxed fractional coordinates put every atom but H within 0.20 Å of its measured place, and every H within 0.34 Å. A measured place of H is often rough, above all where it was found with X-rays, which hardly see H and put it too near the atom that it is bonded to."], "notes_on_the_results": {"notes": ["DFT reaches this structure both by itself and after a learned potential has taken the relaxation's first steps. No distortion of lower symmetry was looked for, except any that an order of spins or orbitals brings, so the crystal may be unstable against one.", "Its cell's c ends 7% shorter than in the measured structure from which it began. The calculation leaves out thermal and zero-point expansion.", "The strongest bonds, judged by their lengths, form separate C₁₂H₁₀O₂N₃SBr groups, and the shortest contact between those is H–S at 2.29 Å. Between atoms other than H it is O–Br at 2.99 Å.", "No moments survive from a start with parallel spins.", "The band gap is indirect, from the zone-boundary point k = (0.5, −0.5, 0) to Γ. The least direct gap lies at a point near k = (0.47, 0.04, 0.1). Here k is in the reciprocal axes of the conventional cell.", "In our tests on crystals of molecules, so narrow a gap in r²SCAN+rVV10 was typically 25 to 40% narrower than HSE06's, which may itself be too narrow."]}, "run_times": {"relaxation_and_ground_state": ["The learned potential PET-MAD, first guess at the structure, which DFT may not use (58 atoms): 46 s on 4 vCPUs (AMD EPYC).", "r²SCAN+rVV10 single point, 2 runs (58 atoms, 18 k-points, spin-polarised): 15 to 25 s each on 16 vCPUs (Intel Xeon).", "r²SCAN+rVV10 relaxation, 6 runs (58 atoms): from 11 s (18 k-points, 2 steps) to 69 s (24 k-points, 16 steps) on 16 vCPUs (Intel Xeon), summing to 4.0 min.", "r²SCAN+rVV10 single point with band energies, 3 runs (58 atoms, 18 k-points): from 6 s (bands at 15 k-points) to 36 s (bands at 110 k-points) on 16 vCPUs, summing to 69 s.", "Together these used 96 vCPU-minutes."]}}